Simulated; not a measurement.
{"material": "amorphous SiO₂/largely crystalline HfO₂ with an oxide layer of Ta", "family": "dipole layers between amorphous silica and largely crystalline hafnia", "design": {"dopant": "Ta", "codopant": null, "share": 50}, "added_cations_1e14_per_cm2": {"Ta": 7.26}, "method": "Learned potentials made this structure. NEP89 quenched the two films, and PET-MAD relaxed them, and then, with every mass set to 25 u, melted the middle of the stack at 5000 K, held it at 3200 K for 4.5 ps, cooled it to 1400 K in 9 ps and then to 100 K, and relaxed it. r²SCAN at 500 eV (PAW, Γ point, dipole correction) then relaxed it for up to 12 steps, towards 0.12 eV/Å. Atoms tagged 0 stayed where the potentials put them, and those tagged 2 moved as one body. The undoped stacks' and crystalline oxides' values were calculated beforehand in the DFT code, with the same PAW files. A threshold shift is the vacuum step of a blank, which is the same stack with a layer of HfO₂, less this stack's.", "check_against_measurements": "This method missed its check: for six elements, differences between mean shifts were 0.32 V off, where 0.25 was allowed and predicting no change gives 0.44. That supports a large change's direction, and not its size. The other quantities are unchecked.", "limits": "There is no silicon channel, gate metal or fixed charge, and the layer was put at the interface by hand. The potentials have no explicit long-range electrostatics. PET-MAD's energies favour large dipoles more than r²SCAN's do, so it probably exaggerates differences between layers. The slab's free faces can set its gap. The melt's height is fixed by an assumed volume for each oxide, which the added thickness mostly repeats.", "note": "This is one small glass. Its step scatters from glass to glass by 0.6 to 1.2 V, depending on the layer, so only the mean of many is a prediction. A state's shares are as the DFT code divides it among the atoms, and another division would give other shares.", "zero_of_the_shifts": "The blank only adds HfO₂ to HfO₂, which should shift nothing, yet its vacuum step lies 0.26 ± 0.05 V from that of the stack with no layer, for an unknown cause. So the zero of these shifts is unsure by about that much, and those from the blank were mostly more negative than the measured ones. This layer's mean shift is negative from the blank and positive from the stack with no layer, so the calculation doesn't show which way it moves a threshold.", "threshold_shift_of_all_cells_V": {"mean": -0.119, "standard_error": 0.067, "cells": 127, "mean_from_the_stack_with_no_layer": 0.142}, "r2SCAN": {"vacuum_step_hafnia_less_silica_eV": -1.138, "slab_gap_eV": 3.829, "highest_filled_state_shares": {"Si": 0.0, "O": 0.95, "Hf": 0.05, "Ta": 0.0}, "lowest_empty_state_shares": {"Si": 0.0, "O": 0.34, "Hf": 0.06, "Ta": 0.6}, "threshold_shift_V": 0.177, "largest_force_left_eV_per_angstrom": 0.089, "dopants": {"Ta": {"effective_coordination_number": 4.66, "oxygen_bond_angstrom": 1.919, "share_of_its_oxygens_on_Si": 0.14, "share_of_its_oxygens_on_Hf": 0.54}}, "Si_O_Si_bridges": 46, "oxygens_on_one_Si": 4, "O_O_bonds": 0}, "structure_from_the_learned_potentials": {"cell_angstrom": [10.5, 10.5, 30.0], "elements": "Si O Si O O Si Si O Si O O O O Si O Si O O O O Si O Si O O Si Si Si O O O O Si O O Si O O O Si O O O Si O Si O O O O O O O Si Si O O O O O O O Si Si Si O Si O O Si O O Hf Hf Hf Hf Hf O O O Hf Hf O Hf Hf O O O O O O Hf O O O O O O Hf Hf O Hf O O O O O O Hf O O O Hf O Hf O Hf Hf O O O O O Hf O Hf O O O O O Hf Hf O Hf Hf O O O O O O O O O O O Ta O O Ta O O O Ta O O Ta O O O Ta O Ta O O O O Ta O Ta O", "tags": "1111001010010000000001011110000101010010101000101011001100011111111100112221222221112211211212121111121211121212221211212212121212211221211121221111111111111111111111111111", "positions_angstrom": [[6.687, 4.73, 9.176], [4.939, 1.894, 12.561], [1.607, 2.125, 10.689], [1.178, 9.118, 12.918], [0.617, 8.298, 5.867], [5.634, 7.336, 8.548], [3.641, 4.507, 10.488], [6.863, 6.361, 8.997], [10.325, 9.372, 12.04], [8.092, 10.269, 7.943], [0.619, 5.64, 6.003], [4.975, 7.924, 9.9], [3.835, 1.949, 5.377], [0.667, 4.243, 6.833], [4.625, 6.351, 7.722], [8.202, 0.136, 6.349], [4.425, 3.103, 7.618], [7.179, 9.641, 5.537], [0.771, 4.534, 8.431], [8.822, 2.155, 8.578], [4.677, 1.736, 8.457], [5.113, 4.446, 9.697], [8.435, 2.931, 7.211], [2.657, 9.161, 9.704], [7.111, 4.748, 13.266], [2.056, 7.756, 13.01], [4.116, 1.08, 11.459], [1.352, 7.004, 6.463], [7.817, 1.752, 6.226], [5.42, 7.312, 5.375], [9.778, 3.491, 6.511], [0.235, 9.71, 10.515], [3.579, 0.453, 6.02], [8.404, 2.67, 12.372], [2.006, 3.444, 6.4], [3.827, 8.693, 10.716], [9.753, 10.49, 5.868], [1.272, 7.04, 8.096], [3.244, 7.778, 11.925], [5.799, 8.831, 5.942], [4.461, 10.014, 11.418], [2.869, 7.014, 5.914], [2.542, 1.445, 11.876], [7.788, 0.97, 8.992], [6.238, 1.427, 8.781], [0.658, 9.84, 6.365], [7.518, 4.254, 10.49], [2.009, 0.063, 5.81], [0.29, 6.357, 10.316], [0.725, 9.852, 7.974], [8.179, 0.753, 10.54], [9.544, 0.178, 12.598], [3.978, 0.544, 7.598], [3.627, 3.347, 6.222], [10.237, 6.492, 11.811], [1.663, 1.135, 9.42], [5.976, 8.555, 7.535], [4.214, 4.76, 5.624], [7.401, 4.099, 7.734], [1.034, 6.501, 12.823], [9.524, 7.954, 11.998], [4.184, 1.726, 9.982], [8.049, 4.219, 12.028], [1.335, 5.869, 9.209], [9.177, 1.456, 11.638], [2.342, 3.491, 10.283], [1.344, 10.057, 9.408], [9.316, 5.226, 12.069], [4.566, 9.791, 5.459], [4.319, 6.324, 6.119], [0.061, 2.182, 11.15], [2.84, 5.8, 9.853], [6.916, 4.429, 23.093], [9.503, 2.676, 24.191], [4.253, 9.678, 24.184], [2.651, 4.383, 19.09], [9.505, 9.675, 24.189], [8.356, 0.929, 24.617], [5.507, 6.177, 22.608], [2.785, 6.178, 22.804], [1.669, 4.429, 23.095], [5.672, 6.319, 20.363], [6.368, 4.452, 20.849], [0.184, 2.554, 20.53], [9.502, 6.174, 24.191], [5.547, 4.432, 24.568], [6.014, 6.625, 18.378], [1.524, 0.97, 20.936], [0.296, 7.931, 24.557], [1.51, 7.809, 21.005], [4.556, 8.277, 19.908], [1.669, 7.929, 23.088], [9.479, 0.814, 20.677], [8.355, 4.429, 24.619], [9.614, 8.052, 20.197], [0.296, 4.424, 24.565], [9.02, 3.039, 19.504], [8.953, 1.855, 17.29], [9.003, 7.948, 16.132], [2.727, 1.009, 19.178], [4.445, 0.605, 20.13], [6.918, 7.924, 23.089], [6.492, 2.522, 18.636], [2.782, 2.681, 22.808], [3.715, 5.854, 20.093], [1.884, 0.375, 16.962], [8.624, 5.998, 16.728], [0.258, 2.671, 22.609], [5.527, 2.588, 20.449], [8.037, 6.175, 22.797], [1.998, 9.561, 19.229], [5.504, 2.687, 22.608], [6.92, 0.929, 23.09], [2.782, 9.679, 22.796], [0.197, 9.663, 20.379], [5.545, 0.93, 24.556], [5.89, 9.692, 20.435], [2.77, 7.675, 19.435], [8.356, 7.922, 24.617], [3.206, 1.338, 14.555], [8.032, 2.68, 22.803], [3.106, 7.932, 24.614], [6.84, 1.062, 20.97], [4.253, 2.68, 24.194], [6.786, 7.877, 21.022], [1.667, 0.928, 23.09], [9.1, 5.458, 19.221], [3.106, 0.927, 24.615], [3.617, 2.973, 20.123], [0.255, 9.68, 22.604], [5.547, 7.929, 24.56], [8.201, 1.056, 19.062], [5.402, 3.076, 16.899], [3.105, 4.432, 24.625], [4.254, 6.179, 24.193], [10.49, 6.295, 20.384], [5.505, 9.674, 22.601], [7.021, 9.998, 18.888], [3.927, 1.654, 17.635], [5.934, 6.374, 15.523], [0.262, 6.174, 22.61], [1.395, 2.601, 18.876], [0.296, 0.924, 24.563], [8.029, 9.676, 22.807], [9.983, 10.35, 18.466], [3.91, 4.37, 12.086], [7.201, 8.539, 16.696], [0.538, 3.82, 15.149], [7.243, 4.03, 16.486], [0.332, 2.013, 15.397], [5.611, 7.631, 16.858], [5.546, 1.315, 15.87], [1.409, 6.161, 18.861], [9.708, 9.836, 15.712], [2.107, 6.919, 16.164], [4.036, 4.29, 17.705], [4.519, 9.211, 16.275], [3.696, 3.048, 13.568], [1.829, 3.604, 13.772], [8.392, 7.098, 14.478], [3.464, 7.245, 17.425], [3.886, 0.506, 16.075], [0.515, 7.669, 16.57], [7.641, 5.428, 15.001], [1.85, 5.145, 15.875], [1.109, 4.414, 20.88], [2.666, 7.624, 14.516], [9.408, 4.476, 14.611], [8.798, 4.174, 17.854], [4.64, 3.708, 14.963], [10.455, 0.648, 16.742], [10.438, 4.079, 17.087]]}, "structure_after_r2SCAN": {"cell_angstrom": [10.5, 10.5, 30.0], "elements": "Si O Si O O Si Si O Si O O O O Si O Si O O O O Si O Si O O Si Si Si O O O O Si O O Si O O O Si O O O Si O Si O O O O O O O Si Si O O O O O O O Si Si Si O Si O O Si O O Hf Hf Hf Hf Hf O O O Hf Hf O Hf Hf O O O O O O Hf O O O O O O Hf Hf O Hf O O O O O O Hf O O O Hf O Hf O Hf Hf O O O O O Hf O Hf O O O O O Hf Hf O Hf Hf O O O O O O O O O O O Ta O O Ta O O O Ta O O Ta O O O Ta O Ta O O O O Ta O Ta O", "tags": "1111001010010000000001011110000101010010101000101011001100011111111100112221222221112211211212121111121211121212221211212212121212211221211121221111111111111111111111111111", "positions_angstrom": [[6.69, 4.731, 9.174], [4.96, 1.944, 12.516], [1.615, 2.122, 10.691], [1.18, 9.096, 12.954], [0.617, 8.298, 5.867], [5.634, 7.336, 8.548], [3.654, 4.521, 10.475], [6.863, 6.361, 8.997], [10.346, 9.367, 12.049], [8.092, 10.269, 7.943], [0.619, 5.64, 6.003], [4.975, 7.928, 9.899], [3.835, 1.949, 5.377], [0.667, 4.243, 6.833], [4.625, 6.351, 7.722], [8.202, 0.136, 6.349], [4.425, 3.103, 7.618], [7.179, 9.641, 5.537], [0.771, 4.534, 8.431], [8.822, 2.155, 8.578], [4.677, 1.736, 8.457], [5.116, 4.444, 9.671], [8.435, 2.931, 7.211], [2.677, 9.181, 9.697], [7.145, 4.766, 13.255], [2.067, 7.734, 13.028], [4.119, 1.091, 11.458], [1.352, 7.004, 6.463], [7.817, 1.752, 6.226], [5.42, 7.312, 5.375], [9.778, 3.491, 6.511], [0.27, 9.712, 10.53], [3.579, 0.453, 6.02], [8.409, 2.665, 12.366], [2.006, 3.444, 6.4], [3.833, 8.705, 10.722], [9.753, 10.49, 5.868], [1.272, 7.04, 8.096], [3.241, 7.788, 11.925], [5.799, 8.831, 5.942], [4.474, 10.024, 11.426], [2.869, 7.014, 5.914], [2.542, 1.422, 11.866], [7.788, 0.97, 8.992], [6.238, 1.427, 8.781], [0.658, 9.84, 6.365], [7.512, 4.244, 10.485], [2.009, 0.063, 5.81], [0.304, 6.364, 10.309], [0.725, 9.852, 7.974], [8.189, 0.749, 10.536], [9.558, 0.173, 12.595], [3.978, 0.544, 7.598], [3.627, 3.347, 6.222], [10.249, 6.49, 11.801], [1.655, 1.15, 9.407], [5.976, 8.555, 7.535], [4.214, 4.76, 5.624], [7.401, 4.099, 7.734], [1.043, 6.483, 12.815], [9.541, 7.952, 11.981], [4.174, 1.724, 9.973], [8.062, 4.214, 12.013], [1.338, 5.869, 9.203], [9.187, 1.449, 11.638], [2.352, 3.497, 10.31], [1.357, 10.066, 9.404], [9.33, 5.218, 12.03], [4.566, 9.791, 5.459], [4.319, 6.324, 6.119], [0.07, 2.18, 11.154], [2.847, 5.799, 9.828], [7.055, 4.579, 23.055], [9.642, 2.826, 24.154], [4.392, 9.828, 24.146], [2.798, 4.518, 19.062], [9.644, 9.826, 24.151], [8.496, 1.08, 24.579], [5.646, 6.327, 22.571], [2.924, 6.328, 22.766], [1.808, 4.579, 23.058], [5.813, 6.457, 20.32], [6.518, 4.601, 20.801], [0.324, 2.704, 20.488], [9.642, 6.325, 24.153], [5.686, 4.582, 24.53], [6.141, 6.71, 18.325], [1.669, 1.128, 20.913], [0.436, 8.081, 24.52], [1.674, 7.943, 20.956], [4.724, 8.435, 19.807], [1.809, 8.079, 23.05], [9.649, 0.952, 20.621], [8.494, 4.579, 24.582], [9.767, 8.192, 20.202], [0.435, 4.574, 24.528], [9.16, 3.166, 19.453], [9.06, 1.89, 17.238], [9.058, 8.025, 16.078], [2.894, 1.164, 19.188], [4.609, 0.764, 20.123], [7.058, 8.074, 23.052], [6.627, 2.665, 18.596], [2.921, 2.831, 22.77], [3.852, 6.008, 20.059], [1.986, 0.447, 16.88], [8.655, 6.098, 16.722], [0.397, 2.821, 22.572], [5.68, 2.729, 20.418], [8.176, 6.325, 22.76], [2.17, 9.718, 19.21], [5.643, 2.837, 22.57], [7.059, 1.079, 23.052], [2.921, 9.83, 22.758], [0.36, 9.796, 20.343], [5.685, 1.08, 24.519], [6.046, 9.831, 20.399], [2.933, 7.822, 19.384], [8.495, 8.072, 24.579], [3.278, 1.413, 14.509], [8.171, 2.831, 22.765], [3.245, 8.083, 24.577], [7.006, 1.209, 20.927], [4.392, 2.83, 24.156], [6.916, 8.018, 20.985], [1.806, 1.079, 23.052], [9.237, 5.603, 19.206], [3.245, 1.077, 24.577], [3.765, 3.114, 20.103], [0.394, 9.83, 22.566], [5.686, 8.079, 24.523], [8.346, 1.175, 19.024], [5.505, 3.146, 16.853], [3.245, 4.582, 24.587], [4.394, 6.33, 24.156], [10.645, 6.439, 20.339], [5.644, 9.825, 22.563], [7.162, 10.126, 18.845], [4.025, 1.752, 17.595], [6.007, 6.452, 15.477], [0.401, 6.324, 22.573], [1.545, 2.747, 18.848], [0.435, 1.074, 24.526], [8.168, 9.826, 22.77], [10.13, 10.42, 18.433], [3.958, 4.431, 12.065], [7.262, 8.641, 16.623], [0.606, 3.885, 15.129], [7.33, 4.115, 16.43], [0.409, 2.082, 15.358], [5.685, 7.711, 16.81], [5.624, 1.394, 15.835], [1.552, 6.311, 18.776], [9.808, 9.884, 15.659], [2.167, 6.906, 16.212], [4.163, 4.387, 17.673], [4.604, 9.302, 16.215], [3.762, 3.124, 13.552], [1.902, 3.682, 13.748], [8.459, 7.16, 14.438], [3.586, 7.34, 17.39], [3.954, 0.583, 16.033], [0.552, 7.654, 16.497], [7.7, 5.492, 14.957], [1.962, 5.12, 15.925], [1.252, 4.569, 20.833], [2.688, 7.564, 14.524], [9.487, 4.578, 14.594], [8.861, 4.32, 17.844], [4.715, 3.797, 14.934], [10.554, 0.693, 16.695], [10.477, 4.154, 17.064]]}, "run_times": ["melt and quench of 2 cells with the learned potential PET-MAD, 64 runs (172 atoms): 2,169 to 5,211 s each on 4 vCPUs (AMD EPYC, Intel Xeon).", "r²SCAN relaxation, 128 runs (172 atoms): 123 to 933 s each on 16 vCPUs (AMD EPYC, Intel Xeon).", "HSE06 single point, 4 runs (172 atoms): 501 to 856 s each on 16 vCPUs (AMD EPYC, Intel Xeon)."]}